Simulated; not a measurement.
{"formula": "SnP4O12", "space_group": "Pbcn", "property": "spin–orbit splittings at the band edges", "method": {"name": "r²SCAN with spin–orbit coupling", "program": "dft", "known_error": "In our tests on 11 semiconductors with no atom heavier than tellurium, r²SCAN's split-off energies were typically 5% under the measured ones (in Carrier and Wei, arXiv:cond-mat/0403409), while its gaps are usually too narrow, and its spin splittings have had only one test against measurement (Sakano et al., arXiv:1205.3005)."}, "notes": ["The bands, and so the gap, were made self-consistent with spin–orbit coupling, with no atom moved.", "The crystal has an inversion, which with time reversal keeps every level twofold, so no band's spins are split.", "The remaining notes are on the crystal's structure and ground state.", "The gap in r²SCAN is typically 20 to 30% too narrow, by our tests."], "structure": {"cell": {"a": 13.205, "b": 7.893, "c": 9.172}, "sites": [["Sn", "4c", 0, 0.1621, 0.25], ["P", "8d", 0.1498, 0.3339, 0.0028], ["P", "8d", 0.1475, 0.0422, 0.5178], ["O", "8d", 0.0675, 0.0328, 0.6346], ["O", "8d", 0.0708, 0.3295, 0.1224], ["O", "8d", 0.1201, 0.1521, 0.3895], ["O", "8d", 0.1353, 0.436, 0.8732], ["O", "8d", 0.1749, 0.1391, 0.9602], ["O", "8d", 0.2462, 0.1164, 0.5886]], "relaxed_in": "r²SCAN", "starting_structure": "a calculated one from the Materials Project"}, "values": {"r²SCAN_gap_without_the_coupling_eV": 4.53, "r²SCAN_gap_with_the_coupling_eV": 4.54, "valence_top_at": "Γ", "conduction_bottom_at": "Γ", "valence_spin_splitting_meV": 0, "valence_spin_splitting_coefficient_α_eV_Å": 0, "conduction_spin_splitting_meV": 0, "conduction_spin_splitting_coefficient_α_eV_Å": 0}, "ground_state": {"method": "r²SCAN", "program": "dft", "energy_above_hull_meV_per_atom": 19, "magnetic_order": "none"}, "notes_on_the_results": {"notes": ["Without the coupling, neither edge is a threefold level that lies clear of the other bands, so no split-off energy is given."]}, "run_times": {"this_property": ["r²SCAN+SOC single point with band energies (68 atoms, 12 k-points, with a search for the band edges over many further k-points): 67 s on 16 vCPUs (AMD EPYC)."]}}